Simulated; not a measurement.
{"formula": "Np2O(PO4)2", "space_group": "Cmce", "property": "refractive index and optical absorption", "method": {"name": "r²SCAN by independent particles, moved to HSE06's gap, without excitons, local fields, phonons or spin–orbit coupling", "program": "dft", "known_error": "We have no test on magnets, and in our tests on 54 other crystals with direct gaps over 1.2 eV, it missed the refractive index measured below the gap by 3% on average."}, "notes": ["Spin–orbit coupling, which is left out, splits a partly filled f shell, and may change the gap and this spectrum markedly.", "The onsets share the error of HSE06's gap. We have no test on such magnets, and in our tests on four magnetic dioxides of actinides HSE06 missed the measured gap by 0.3 eV on average.", "The remaining notes are on the crystal's structure and ground state.", "A partly filled 5f shell has several states in r²SCAN, and a calculation can end in one that is up to 0.1 eV per atom above the lowest, with another gap and another ranking of the magnetic orders.", "The ground state's moments on neptunium are the spins alone, without the orbital moments that spin–orbit coupling brings. The real moments on neptunium, and their order, may be quite different, or they may vanish.", "r²SCAN puts the filled 5f levels of neptunium too high and the empty ones too low, so the real gap may be much wider than r²SCAN's, as it was by 1.5 to 2 eV in our tests of three dioxides.", "r²SCAN can choose the wrong magnetic order, or give one to a crystal that really has none."], "caution": "The crystal's structure or ground state is in some doubt; see the notes after the results.", "values": {"refractive_index_at_long_wavelengths": 1.75, "electronic_permittivity": 3.06, "refractive_index_at_589_nm": 1.78, "refractive_index_at_589_nm_by_polarisation": {"along a": 1.7, "along b": 1.87, "along c": 1.77}, "birefringence_at_long_wavelengths": 0.149, "birefringence_at_589_nm": 0.17, "abbe_number": 28, "onset_of_direct_absorption_at_1_per_μm_eV": 3.43, "onset_above_band_gap_eV": 0.04, "onset_of_direct_absorption_at_10_per_μm_eV": 3.99, "direct_absorption_at_589_nm_per_μm": 0, "efficiency_of_an_ideal_solar_cell_0.5_μm_thick_by_direct_absorption_percent": 1.5}, "structure": {"cell": {"a": 7.053, "b": 9.087, "c": 12.583}, "sites": [["Np", "8f", 0, 0.2068, 0.0694], ["P", "8f", 0, 0.1056, 0.358], ["O", "4a", 0, 0, 0], ["O", "8f", 0, 0.0604, 0.6252], ["O", "8f", 0, 0.1405, 0.2404], ["O", "16g", 0.1696, 0.1791, 0.4167]], "relaxed_in": "r²SCAN", "starting_structure": "a guess, made by putting other elements into another crystal's structure, and relaxing or resizing it with learned potentials"}, "ground_state": {"method": "r²SCAN", "program": "dft", "energy_above_hull_meV_per_atom": 0, "magnetic_order": "ferromagnetic", "kind_of_order_is_decided_in_this_method": false}, "notes_on_the_results": {"notes": ["Every transition is moved up by 2.16 eV, which makes the least direct gap 3.43 eV, as in HSE06. The band gap in HSE06 is 3.39 eV, and without phonons nothing is absorbed between the two.", "The transition across r²SCAN's least direct gap, at Γ, is weak: its Kane energy 2|p|²/m is 0.01 eV, as a mean over polarisations (0.00 along a, 0.03 along b and 0.00 along c). No transition at that point up to 3.0 eV higher has a mean Kane energy of 1 eV.", "The polarisations' onsets lie close together: their spread, from where one reaches 1 per μm to where all do, is 0.02 eV.", "Up to 10 eV, the mean ε₂, smoothed by 0.1 eV, has peaks of 0.93 at 4.1 eV and 2.9 at 7.7 eV.", "The shift exceeds the gap that it corrects, so the strength of the absorption near the edge is uncertain. Where that absorption is strong, the index is uncertain too, even at long wavelengths. In a magnet one shift for all transitions is crude, and those within an ion's own shell, which colour many such crystals, are missing. Local fields, which are strong in a molecule or a molecular ion, would lower the index most along its bonds, and can halve the birefringence. With Np, spin–orbit coupling could lower the edge by anything from almost nothing to about 1.2 eV, and no value from this spectrum is corrected for that. If p, d or f levels of Np form a band edge, spin–orbit coupling mixes them, which can brighten a weak or forbidden transition, though not one that parity forbids. r²SCAN misplaces the f levels of Np, so the transitions from or to them are unreliable.", "The remaining notes are on the crystal's structure and ground state.", "The magnetic order is undecided, since the lowest states are too close to rank with confidence.", "The gap depends on the order: in r²SCAN and on the same k-points, another state, with opposed spins and no net moment, has a gap that is 0.11 eV wider."]}, "run_times": {"this_property": ["HSE06 single point with band energies, 2 runs (26 atoms, 18 k-points, bands at 4 k-points, spin-polarised): 6.4 to 8.3 min each on 16 vCPUs.", "PBEsol+U single point, 3 runs (26 atoms, 8 k-points, spin-polarised): 34 s to 2.9 min each on 4 vCPUs (Intel Xeon), summing to 5.3 min.", "PBEsol+U search for the lowest filling of the orbitals (26 atoms, 8 k-points, spin-polarised, light settings): 4.7 min on 4 vCPUs (Intel Xeon).", "r²SCAN single point with independent-particle optics, 2 runs (26 atoms, 96 k-points, spin-polarised): 2.3 min (1 k-point for the optics, 83 empty bands) and 14 min (132 empty bands, k·p interpolation between the k-points) on 16 vCPUs (Intel Xeon).", "Together these used 8.9 vCPU-hours."]}}